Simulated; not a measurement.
{"formula": "NdN", "space_group": "Fm-3m", "property": "the band gap in LAK, TASK, mTASK or HLE17, semilocal stand-ins for a hybrid", "method": {"name": "a meta-GGA made for gaps, starting from the crystal as relaxed in r²SCAN", "program": "VASP 6.6.1", "settings": {"functional": "mTASK"}, "run_in": "mTASK", "in_general": "Each meta-GGA is self-consistent on the ground state's structure and magnetic order, without spin–orbit coupling. Against measured gaps, our mean signed errors for s–p semiconductors and for insulators over 4.5 eV were: TASK +0.1 and −0.5 eV, mTASK +0.4 and +0.5, LAK −0.2 and −2.4, HLE17 −0.3 and −1.7, and r²SCAN −0.6 and −2.5. All were low for oxides with empty d shells, and TASK averaged −0.7 in oxides and fluorides. VASP gives the levels, and our own scripts find the band edges. Any check in GPAW calls Libxc through a wrapper of our own for LAK and HLE17, and makes some of its PAW files afresh.", "caveats": ["Our PAW files hold the 4f electrons of Nd in the core, as those of a trivalent ion, so its 4f moments and levels are left out unless a method treats that shell by name."]}, "values": {"band_gap_in_mTASK_in_eV": 0.71, "excess_of_the_least_direct_gap_over_the_band_gap_in_mTASK_in_eV": 0.05}, "structure": {"cell": {"a": 5.156}, "sites": [["Nd", "4a", 0, 0, 0], ["N", "4b", 0.5, 0.5, 0.5]], "relaxed_in": "r²SCAN", "starting_structure": "a measured one from the Crystallography Open Database"}, "notes_on_the_results": {"notes": ["Band gap in mTASK, by VASP, on the structure that r²SCAN gave: 0.71 eV, indirect, from Γ to X. The least direct gap is 0.76 eV, at X.", "Band gap in r²SCAN itself, by our DFT code in the ground state: 0.12 eV, indirect, from Γ to X."]}, "run_times": {"this_calculation": ["VASP, mTASK ground state and band-edge search (2 atoms, 8×8×8 k-mesh): 19 s on 16 vCPUs (AMD EPYC)."]}}